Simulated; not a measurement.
{"material": "amorphous SiO₂/largely crystalline HfO₂ with an oxide layer of 50% Ag and 50% Mg", "family": "dipole layers between amorphous silica and largely crystalline hafnia", "design": {"dopant": "Mg", "codopant": "Ag", "share": 50}, "added_cations_1e14_per_cm2": {"Ag": 3.63, "Mg": 3.63}, "method": "Learned potentials made this structure. NEP89 quenched the two films, and PET-MAD relaxed them, and then, with every mass set to 25 u, melted the middle of the stack at 5000 K, held it at 3200 K for 4.5 ps, cooled it to 1400 K in 9 ps and then to 100 K, and relaxed it. r²SCAN at 500 eV (PAW, Γ point, dipole correction) then relaxed it for up to 12 steps, towards 0.12 eV/Å. Atoms tagged 0 stayed where the potentials put them, and those tagged 2 moved as one body. The undoped stacks' and crystalline oxides' values were calculated beforehand in the DFT code, with the same PAW files. A threshold shift is the vacuum step of a blank, which is the same stack with a layer of HfO₂, less this stack's.", "check_against_measurements": "This method missed its check: for six elements, differences between mean shifts were 0.32 V off, where 0.25 was allowed and predicting no change gives 0.44. That supports a large change's direction, and not its size. The other quantities are unchecked. No measured shift was compared for Ag.", "limits": "There is no silicon channel, gate metal or fixed charge, and the layer was put at the interface by hand. The potentials have no explicit long-range electrostatics. PET-MAD's energies favour large dipoles more than r²SCAN's do, so it probably exaggerates differences between layers. The slab's free faces can set its gap. The melt's height is fixed by an assumed volume for each oxide, which the added thickness mostly repeats.", "note": "This is one small glass. Its step scatters from glass to glass by 0.6 to 1.2 V, depending on the layer, so only the mean of many is a prediction. A state's shares are as the DFT code divides it among the atoms, and another division would give other shares.", "zero_of_the_shifts": "The blank only adds HfO₂ to HfO₂, which should shift nothing, yet its vacuum step lies 0.26 ± 0.05 V from that of the stack with no layer, for an unknown cause. So the zero of these shifts is unsure by about that much, and those from the blank were mostly more negative than the measured ones.", "threshold_shift_of_all_cells_V": {"mean": -0.776, "standard_error": 0.081, "cells": 123, "mean_from_the_stack_with_no_layer": -0.506}, "r2SCAN": {"vacuum_step_hafnia_less_silica_eV": -1.329, "slab_gap_eV": 2.989, "highest_filled_state_shares": {"O": 0.34, "Si": 0.02, "Hf": 0.0, "Ag": 0.63, "Mg": 0.0}, "lowest_empty_state_shares": {"O": 0.4, "Si": 0.0, "Hf": 0.59, "Ag": 0.01, "Mg": 0.0}, "threshold_shift_V": -0.089, "largest_force_left_eV_per_angstrom": 0.092, "dopants": {"Ag": {"effective_coordination_number": 2.99, "oxygen_bond_angstrom": 2.304, "share_of_its_oxygens_on_Si": 0.85, "share_of_its_oxygens_on_Hf": 0.15}, "Mg": {"effective_coordination_number": 3.95, "oxygen_bond_angstrom": 2.025, "share_of_its_oxygens_on_Si": 0.62, "share_of_its_oxygens_on_Hf": 0.69}}, "Si_O_Si_bridges": 41, "oxygens_on_one_Si": 14, "O_O_bonds": 0}, "structure_from_the_learned_potentials": {"cell_angstrom": [10.5, 10.5, 28.0], "elements": "O O O O O O Si O O O O O Si Si O O Si O O Si O O Si Si O O O Si O Si Si O O O O O Si O O O Si O O Si Si Si O Si Si Si Si Si O O Si Si O O O O O Si O O Si O O O O O O O Hf O Hf Hf O Hf Hf Hf O Hf O O O O O O O Hf Hf O Hf Hf O O O O Hf O O O Hf O O O O Hf O O O O O Hf O O O Hf Hf Hf O Hf O O O Hf Hf O O O O O O O O O O Hf Hf O O O Hf O Ag Mg Ag Mg O Ag O O O Ag Mg Mg O O", "tags": "11011101000011110100001111110101011001101010001011111001111110011000000121112121222212212121211121221121211211122111211112222122112212222121112211111111111111", "positions_angstrom": [[8.392, 3.428, 11.522], [8.982, 6.717, 15.442], [5.738, 10.232, 6.194], [5.647, 7.69, 11.02], [2.258, 4.754, 15.322], [4.073, 0.695, 10.662], [6.43, 6.566, 7.422], [4.034, 4.545, 13.195], [1.25, 0.537, 7.307], [0.655, 1.933, 5.186], [3.642, 8.702, 6.632], [6.142, 5.999, 8.944], [5.067, 0.976, 11.876], [5.012, 6.648, 9.962], [10.055, 1.369, 8.985], [4.155, 1.393, 13.155], [0.728, 7.141, 7.823], [2.215, 1.803, 9.358], [9.621, 7.134, 5.276], [8.644, 1.46, 8.161], [10.139, 5.967, 7.58], [3.02, 0.403, 5.514], [3.135, 4.991, 11.892], [8.942, 9.888, 11.782], [5.743, 8.059, 13.702], [8.246, 0.734, 11.266], [2.359, 6.258, 12.483], [3.838, 4.542, 14.843], [0.461, 9.756, 5.081], [6.26, 8.566, 12.272], [0.999, 1.764, 8.343], [4.249, 5.463, 10.771], [2.16, 6.698, 7.17], [0.867, 7.463, 9.41], [6.108, 2.154, 11.425], [4.944, 6.432, 6.707], [1.363, 0.512, 5.69], [7.693, 2.297, 9.193], [7.888, 8.672, 12.046], [7.773, 0.113, 7.935], [3.126, 0.444, 9.424], [8.379, 9.39, 5.764], [2.128, 3.882, 11.361], [7.14, 9.61, 6.821], [4.124, 10.233, 6.571], [3.674, 7.267, 7.342], [5.284, 0.63, 15.468], [10.28, 2.947, 6.171], [1.172, 7.16, 13.046], [9.85, 0.637, 14.559], [0.912, 8.764, 10.391], [7.677, 2.187, 10.833], [7.552, 5.846, 13.544], [0.056, 8.493, 7.227], [9.87, 8.713, 5.774], [4.08, 1.456, 14.817], [9.972, 9.496, 10.576], [1.468, 7.834, 14.47], [4.366, 3.035, 15.164], [1.164, 8.324, 11.916], [10.275, 6.259, 13.178], [9.252, 5.818, 6.224], [8.962, 2.128, 6.709], [5.81, 10.11, 12.158], [9.032, 5.702, 14.121], [9.746, 4.379, 5.58], [3.961, 7.389, 8.938], [6.796, 8.162, 7.485], [7.65, 5.815, 6.629], [4.055, 0.388, 8.065], [0.745, 3.134, 7.487], [2.096, 9.727, 9.784], [5.358, 6.679, 21.389], [8.801, 6.934, 19.117], [3.658, 3.142, 18.882], [8.771, 0.587, 17.3], [5.357, 2.795, 22.862], [7.097, 8.394, 18.677], [3.607, 4.091, 22.492], [2.077, 0.649, 17.276], [1.858, 2.795, 22.864], [7.109, 9.342, 22.49], [0.108, 0.312, 21.104], [7.107, 2.841, 20.908], [9.086, 9.459, 18.578], [5.36, 8.047, 22.86], [5.357, 10.487, 22.914], [3.697, 1.81, 17.44], [3.605, 2.84, 20.907], [1.942, 5.642, 17.485], [3.608, 9.341, 22.49], [3.577, 7.025, 17.269], [7.105, 4.091, 22.492], [0.137, 3.073, 18.778], [3.685, 9.785, 17.231], [1.886, 6.955, 19.251], [3.608, 0.313, 21.1], [5.438, 1.726, 19.259], [8.855, 6.677, 21.39], [0.111, 8.092, 20.903], [3.657, 4.541, 17.429], [8.908, 4.258, 18.928], [0.108, 9.339, 22.491], [1.87, 1.713, 19.216], [3.609, 5.564, 21.103], [2.617, 0.924, 15.299], [5.488, 4.275, 19.025], [1.857, 6.677, 21.388], [1.809, 4.26, 19.001], [4.988, 5.586, 15.419], [0.204, 1.764, 17.204], [8.858, 8.046, 22.861], [8.857, 10.488, 22.919], [7.165, 3.158, 18.822], [5.387, 9.465, 19.002], [0.354, 1.84, 14.261], [0.108, 2.839, 20.91], [5.393, 0.472, 17.508], [0.155, 8.258, 18.872], [5.328, 5.711, 17.553], [9.237, 4.207, 14.743], [5.359, 1.428, 21.389], [3.609, 8.09, 20.905], [1.857, 5.237, 22.915], [5.357, 5.237, 22.917], [8.89, 5.748, 17.418], [1.857, 1.427, 21.392], [8.859, 2.796, 22.865], [6.925, 7.085, 17.103], [7.222, 4.544, 17.004], [8.854, 5.237, 22.918], [7.106, 5.563, 21.102], [10.174, 10.064, 15.836], [7.111, 8.092, 20.904], [1.857, 8.046, 22.859], [7.11, 0.315, 21.102], [1.858, 10.486, 22.917], [3.6, 8.386, 18.727], [0.106, 4.091, 22.494], [1.632, 9.514, 18.518], [5.356, 6.976, 19.209], [8.868, 1.679, 19.164], [8.859, 1.428, 21.393], [0.105, 5.563, 21.104], [10.466, 3.798, 11.383], [0.528, 3.507, 15.309], [3.695, 8.518, 14.671], [7.7, 3.079, 15.563], [0.26, 7.116, 17.228], [1.786, 2.041, 12.613], [7.126, 1.944, 17.221], [8.528, 1.305, 15.26], [7.115, 9.862, 17.21], [6.374, 4.4, 12.405], [6.538, 6.819, 14.912], [10.41, 8.124, 15.541], [0.128, 4.532, 17.101], [9.642, 10.192, 13.237]]}, "structure_after_r2SCAN": {"cell_angstrom": [10.5, 10.5, 28.0], "elements": "O O O O O O Si O O O O O Si Si O O Si O O Si O O Si Si O O O Si O Si Si O O O O O Si O O O Si O O Si Si Si O Si Si Si Si Si O O Si Si O O O O O Si O O Si O O O O O O O Hf O Hf Hf O Hf Hf Hf O Hf O O O O O O O Hf Hf O Hf Hf O O O O Hf O O O Hf O O O O Hf O O O O O Hf O O O Hf Hf Hf O Hf O O O Hf Hf O O O O O O O O O O Hf Hf O O O Hf O Ag Mg Ag Mg O Ag O O O Ag Mg Mg O O", "tags": "11011101000011110100001111110101011001101010001011111001111110011000000121112121222212212121211121221121211211122111211112222122112212222121112211111111111111", "positions_angstrom": [[8.576, 3.434, 11.482], [9.559, 6.64, 15.37], [5.738, 10.232, 6.194], [5.713, 7.643, 11.0], [2.87, 4.696, 15.266], [4.118, 0.828, 10.662], [6.43, 6.566, 7.422], [4.476, 4.5, 13.1], [1.25, 0.537, 7.307], [0.655, 1.933, 5.186], [3.642, 8.702, 6.632], [6.142, 5.999, 8.944], [5.25, 0.983, 11.793], [5.033, 6.642, 9.937], [10.062, 1.355, 8.972], [4.453, 1.382, 13.133], [0.728, 7.141, 7.823], [2.206, 1.801, 9.375], [9.621, 7.134, 5.276], [8.644, 1.46, 8.161], [10.139, 5.967, 7.58], [3.02, 0.403, 5.514], [3.427, 4.979, 11.932], [9.119, 9.894, 11.679], [6.152, 8.054, 13.632], [8.43, 0.761, 11.222], [2.911, 6.387, 12.502], [4.44, 4.513, 14.748], [0.461, 9.756, 5.081], [6.454, 8.558, 12.146], [0.999, 1.764, 8.343], [4.401, 5.354, 10.67], [2.16, 6.698, 7.17], [0.936, 7.44, 9.398], [6.278, 2.155, 11.378], [4.944, 6.432, 6.707], [1.363, 0.512, 5.69], [7.736, 2.338, 9.176], [8.056, 8.672, 11.825], [7.773, 0.113, 7.935], [3.182, 0.482, 9.429], [8.379, 9.39, 5.764], [2.281, 3.96, 11.567], [7.14, 9.61, 6.821], [4.124, 10.233, 6.571], [3.674, 7.267, 7.342], [5.782, 0.587, 15.338], [10.28, 2.947, 6.171], [1.625, 7.183, 12.998], [10.266, 0.567, 14.38], [1.082, 8.739, 10.358], [7.827, 2.208, 10.81], [8.102, 5.783, 13.484], [0.056, 8.493, 7.227], [9.87, 8.713, 5.774], [4.588, 1.486, 14.766], [10.178, 9.514, 10.513], [1.926, 7.891, 14.398], [5.051, 3.035, 15.066], [1.434, 8.303, 11.853], [10.81, 6.188, 13.116], [9.252, 5.818, 6.224], [8.962, 2.128, 6.709], [5.921, 10.062, 11.957], [9.58, 5.623, 14.054], [9.746, 4.379, 5.58], [3.961, 7.389, 8.938], [6.796, 8.162, 7.485], [7.65, 5.815, 6.629], [4.055, 0.388, 8.065], [0.745, 3.134, 7.487], [2.249, 9.7, 9.745], [6.02, 6.642, 21.252], [9.44, 6.889, 18.981], [4.323, 3.145, 18.762], [9.367, 0.563, 17.148], [6.019, 2.758, 22.726], [7.728, 8.36, 18.517], [4.269, 4.054, 22.356], [2.7, 0.648, 17.237], [2.52, 2.758, 22.728], [7.771, 9.305, 22.353], [0.77, 0.275, 20.967], [7.769, 2.804, 20.771], [9.735, 9.401, 18.382], [6.022, 8.01, 22.724], [6.019, 10.45, 22.778], [4.354, 1.795, 17.36], [4.267, 2.803, 20.771], [2.578, 5.588, 17.326], [4.27, 9.304, 22.353], [4.199, 7.009, 17.116], [7.767, 4.054, 22.356], [0.767, 3.038, 18.644], [4.278, 9.771, 17.108], [2.539, 6.913, 19.12], [4.27, 0.276, 20.964], [6.105, 1.69, 19.144], [9.517, 6.64, 21.254], [0.773, 8.054, 20.767], [4.316, 4.527, 17.315], [9.549, 4.21, 18.819], [0.77, 9.302, 22.355], [2.499, 1.677, 19.097], [4.271, 5.526, 20.966], [3.1, 1.11, 15.303], [6.137, 4.255, 18.915], [2.519, 6.64, 21.251], [2.451, 4.212, 18.85], [5.59, 5.566, 15.285], [0.826, 1.751, 17.043], [9.52, 8.009, 22.724], [9.519, 10.451, 22.783], [7.793, 3.12, 18.701], [6.012, 9.423, 18.847], [0.82, 1.704, 14.016], [0.77, 2.802, 20.774], [6.009, 0.439, 17.372], [0.79, 8.201, 18.743], [5.98, 5.688, 17.424], [9.813, 4.133, 14.674], [6.021, 1.391, 21.253], [4.271, 8.053, 20.769], [2.519, 5.2, 22.779], [6.019, 5.2, 22.78], [9.556, 5.673, 17.301], [2.519, 1.39, 21.255], [9.521, 2.759, 22.728], [7.49, 7.109, 16.936], [7.843, 4.531, 16.907], [9.516, 5.2, 22.782], [7.768, 5.526, 20.966], [10.618, 10.026, 15.663], [7.773, 8.055, 20.768], [2.519, 8.008, 22.722], [7.772, 0.278, 20.965], [2.52, 10.449, 22.781], [4.22, 8.344, 18.585], [0.768, 4.054, 22.357], [2.251, 9.467, 18.414], [5.997, 6.938, 19.08], [9.509, 1.634, 19.022], [9.521, 1.391, 21.256], [0.767, 5.526, 20.968], [10.655, 3.774, 11.464], [1.099, 3.295, 15.213], [4.156, 8.42, 14.686], [8.203, 3.078, 15.422], [0.892, 7.057, 17.102], [2.132, 1.786, 12.268], [7.707, 1.922, 17.096], [9.037, 1.319, 15.143], [7.733, 9.843, 17.072], [6.714, 4.744, 12.058], [7.086, 6.834, 14.772], [10.898, 8.106, 15.482], [0.754, 4.472, 16.979], [9.846, 10.11, 13.127]]}, "run_times": ["melt and quench of 2 cells with the learned potential PET-MAD, 64 runs (158 atoms): 2,712 to 5,168 s each on 4 vCPUs (AMD EPYC, Intel Xeon).", "r²SCAN relaxation, 124 runs (158 atoms): 103 to 993 s each on 16 vCPUs (AMD EPYC, Intel Xeon).", "HSE06 single point, 3 runs (158 atoms): 887 to 1,082 s each on 16 vCPUs (Intel Xeon)."]}